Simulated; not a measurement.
{"formula": "Cs2BeCrS4", "space_group": "Fddd", "property": "band gap", "method": {"name": "HSE06, without phonons or spin–orbit coupling", "program": "dft", "known_error": "In our tests on 44 magnetic insulators of 3d metals, HSE06 missed the measured gap, mostly an edge of absorption, by 0.7 eV on average, and was usually too wide."}, "notes": ["Whether the gap is direct is judged in the zone of the magnetic cell, which is twice as large as the crystal's primitive cell and folds its bands.", "HSE06 can open a false gap in a magnetic chalcogenide, pnictide or intermetallic compound of V, Cr, Fe, Co or Ni that is really a metal, or make a real gap far too wide: in one of our tests three times the measured one.", "The remaining notes are on the crystal's structure and ground state.", "r²SCAN+rVV10 can choose the wrong magnetic order, or give one to a crystal that really has none."], "structure": {"origin_choice": 2, "cell": {"a": 5.477, "b": 13.528, "c": 24.367}, "sites": [["Cs", "16g", 0.125, 0.125, 0.4486], ["Be", "8a", 0.125, 0.125, 0.125], ["Cr", "8b", 0.125, 0.125, 0.625], ["S", "32h", 0.1194, 0.2888, 0.3264]], "relaxed_in": "r²SCAN+rVV10", "starting_structure": "a calculated one from the Alexandria database"}, "values": {"band_gap_eV": 2.23, "gap_type": "direct", "least_direct_gap_eV": 2.23}, "ground_state": {"method": "r²SCAN+rVV10", "program": "dft", "energy_above_hull_meV_per_atom": 17, "band_gap_eV": 1.13, "magnetic_order": "antiferromagnetic"}, "run_times": {"this_property": ["HSE06 single point with band energies (32 atoms, 6 k-points, bands at 7 k-points, spin-polarised): 77 s on 32 vCPUs (Intel Xeon)."]}}